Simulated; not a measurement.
{"material": "Ti₂Cu₃ on InGaAs₂(110)", "family": "metallic compounds on III–V and II–VI semiconductors", "design": {"semiconductor": "InGaAs2", "face": "(110)", "contact": "Ti2Cu3"}, "name": "Ti₂Cu₃ on InGaAs₂(110)", "semiconductor": "InGaAs2", "semiconductor_face": "(110)", "contact": "Ti2Cu3", "contact_structure": "relaxed from COD 1525232", "contact_space_group": "P4/nmm", "spin": "none, so any magnetic order is left out", "terminating_element": null, "segregated_element": null, "method": "Periodic cells of alternating semiconductor and contact, each with two interfaces and its own orientation of the contact, which takes the strain. The learned potential PET-MAD chose each cell's endings and arrangement. Our DFT code then relaxed all but the semiconductor's middle in r²SCAN (with that build's own PAW datasets, at 480 eV). That build's own runs of the bulk crystals set its energies and levels against tables of the crystals' lattices, energies of formation and HSE06 band edges. Those tables and the comparison with measurements were made beforehand, with older builds of our DFT code. A barrier joins r²SCAN's Fermi level to the bulk's HSE06 band edges through the electrostatic potential in that middle, with spin–orbit coupling in the valence edge. It and the interface energy are means of the cell's two interfaces. The interface energy is against the bulk semiconductor and the strained contact, whose strain energy is the learned potential's, at the chemical potentials given, which are in the middle of any range that is left free, and against the pure element for any added atoms. That with no reservoir has each cell at the potentials that favour it least, of those that the two crystals allow with the difference between the two mixed elements held as given. A relaxation has settled once its forces are under 0.12 eV/Å and the next step promises under 0.03 eV, or once they are under 0.35 eV/Å and two steps have gained under 0.03 eV.", "check_against_measurements": {"summary": "This method failed its comparison with measurements on such contacts. Against 47 published barriers of cleanly laid contacts on III–V crystals, nearly all pure metals and two on an antimony-covered face, it was 0.30 eV off (root mean square), and 0.19 eV too low on average. The difference between two contacts on one crystal was 0.22 eV off, which is worse than the 0.17 eV of predicting none, though the difference between two semiconductors under one metal did beat that. These compounds, the ordered alloys and interface energies are unchecked. So these values are this method's, and aren't known to be a real contact's.", "properties": {}}, "notes": ["arsenic's chemical potential is against its layers as r²SCAN relaxed them, which lie much further apart than in grey arsenic", "every interface is clean and at 0 K; the search lets the outer 3 to 4 Å of each crystal mix, which for a reactive metal can take up most or all of the contact, as that may be only 11 Å thick", "the search is short and can miss the lowest arrangement, and the barriers have no image lowering or band bending", "the k-mesh is shifted to leave out the zone's centre, so states at a band's very edge aren't sampled; a negative barrier means that the Fermi level lies in the band, and its size is rough", "VASP supplied the band edges' small steps from the k-mesh to the true extrema, and the spin–orbit shift", "the two mixed elements' chemical potentials differ as the energies of formation of InAs and GaAs do, or as nearly as the contact allows", "InGaAs₂ is an ordered crystal, which stands for the alloy with equal parts"], "caution": "Some of these results are doubtful; see the notes after them.", "electron_barrier_eV": -0.34, "hole_barrier_eV": 0.86, "hse06_band_gap_eV": 0.52, "interface_energy_J_per_m2": 0.07, "interface_energy_with_no_reservoir_J_per_m2": 0.49, "values_are": "means over the cells", "cells_without_a_result": 0, "barrier_standard_error_eV": 0.14, "barrier_standard_error_is": "from the 0.14 eV by which such a contact's cells usually scatter", "chemical_potentials_against_the_elements_eV": {"In": -0.36, "Ga": -0.49, "As": -0.36, "Ti": -0.16, "Cu": -0.11}, "cells": [{"contact_face": "(001)", "contact_strains_percent": [-0.2, -5.2], "area_angstrom2": 73.8, "formula": "As39Cu48Ga19In18Ti51", "electron_barrier_eV": -0.34, "hole_barrier_eV": 0.86, "interface_energy_J_per_m2": 0.07, "depth_of_the_deepest_atom_whose_bonding_differs_from_the_bulks_angstrom": 4.3, "k_mesh": [4, 2, 1], "largest_force_eV_per_angstrom": 0.074, "relaxation_settled": true, "thickest_mixed_layer_angstrom": 3.0, "contact_atoms": 99, "contact_atoms_over_3.6_angstrom_from_the_semiconductors": 66, "structure_from_the_learned_potential": {"lattice_angstrom": [[0.0, 5.92, 0.0], [-12.462, 0.0, 0.0], [-3.427, 1.366, 43.865]], "species": ["Cu", "Cu", "Cu", "Cu", "Cu", "Cu", "Cu", "Cu", "Ti", "Ti", "Ti", "Ti", "Ti", "Ti", "Ti", "Ti", "Ga", "Ti", "Ti", "Ti", "Ti", "Ti", "Ti", "Ti", "As", "As", "As", "As", "In", "Ti", "As", "Ti", "Ti", "In", "In", "As", "Ga", "As", "Ga", "Ga", "As", "As", "In", "As", "In", "As", "In", "Ga", "As", "Ga", "As", "Ga", "As", "As", "In", "As", "In", "As", "In", "Ga", "As", "Ga", "As", "Ga", "As", "As", "In", "As", "In", "As", "In", "Ga", "As", "Ga", "As", "Ga", "As", "As", "As", "As", "In", "In", "In", "Ga", "Ga", "As", "Ga", "As", "As", "In", "As", "As", "As", "In", "In", "Ti", "Ga", "Ga", "Ga", "As", "As", "As", "As", "Ti", "Ti", "Ti", "Ti", "Ti", "Ti", "Ti", "Ti", "Ti", "Ti", "Ti", "Ti", "Ti", "Ti", "Ti", "Ti", "Cu", "Cu", "Cu", "Cu", "Cu", "Cu", "Cu", "Cu", "Cu", "Cu", "Cu", "Cu", "Cu", "Cu", "Cu", "Cu", "Ti", "Ti", "Ti", "Ti", "Ti", "Ti", "Ti", "Ti", "Cu", "Cu", "Cu", "Cu", "Cu", "Cu", "Cu", "Cu", "Cu", "Cu", "Cu", "Cu", "Cu", "Cu", "Cu", "Cu", "Ti", "Ti", "Ti", "Ti", "Ti", "Ti", "Ti", "Ti", "Cu", "Cu", "Cu", "Cu", "Cu", "Cu", "Cu", "Cu"], "cartesian_positions_angstrom": [[-4.955, 0.722, -15.542], [-1.751, 3.678, -15.54], [-8.02, 3.614, -15.502], [-7.991, 0.737, -15.484], [-1.772, 0.698, -15.504], [-4.952, 3.654, -15.5], [-11.051, 3.658, -15.358], [-11.061, 0.705, -15.345], [-3.341, 5.134, -14.125], [-3.35, 2.211, -14.066], [-0.273, 2.207, -14.004], [-6.488, 5.12, -13.993], [-9.435, 5.118, -13.925], [-6.489, 2.197, -13.938], [-0.269, 5.128, -13.915], [-9.436, 2.172, -13.81], [-4.865, 0.658, -12.495], [-11.162, 0.708, -12.379], [-11.095, 3.699, -12.221], [-4.825, 3.76, -12.23], [-2.002, 0.721, -12.218], [-1.914, 3.619, -12.109], [-7.814, 3.678, -11.892], [-7.791, 0.564, -11.883], [-9.583, 2.078, -11.048], [-0.222, 5.209, -10.976], [-6.017, 2.152, -10.744], [-3.519, 5.216, -10.573], [-0.56, 2.024, -10.089], [-3.474, 1.836, -10.018], [-8.186, 5.027, -9.63], [-5.817, 5.93, -9.499], [-10.583, 0.226, -9.505], [-10.838, 3.447, -8.754], [-4.738, 3.582, -8.291], [-2.131, 1.49, -7.574], [-12.513, 5.791, -7.434], [-6.268, 1.459, -7.356], [-8.204, 5.905, -7.236], [-4.168, 0.135, -7.175], [-10.294, 1.296, -7.215], [-8.308, 4.557, -5.193], [-10.385, 2.96, -5.193], [-4.154, 4.557, -5.193], [-6.231, 2.96, -5.193], [-12.462, 4.557, -5.193], [-2.077, 2.96, -5.193], [-8.308, 0.0, -3.116], [-10.385, 1.363, -3.116], [-4.154, 0.0, -3.116], [-6.231, 1.363, -3.116], [-12.462, 0.0, -3.116], [-2.077, 1.363, -3.116], [-8.308, 4.557, -1.038], [-10.385, 2.96, -1.038], [-4.154, 4.557, -1.038], [-6.231, 2.96, -1.038], [-12.462, 4.557, -1.038], [-2.077, 2.96, -1.038], [-8.308, 0.0, 1.038], [-10.385, 1.363, 1.038], [-4.154, 0.0, 1.038], [-6.231, 1.363, 1.038], [-12.462, 0.0, 1.038], [-2.077, 1.363, 1.038], [-8.308, 4.557, 3.116], [-10.385, 2.96, 3.116], [-4.154, 4.557, 3.116], [-6.231, 2.96, 3.116], [-12.462, 4.557, 3.116], [-2.077, 2.96, 3.116], [-8.308, 0.0, 5.193], [-10.385, 1.363, 5.193], [-4.154, 0.0, 5.193], [-6.231, 1.363, 5.193], [-12.462, 0.0, 5.193], [-2.077, 1.363, 5.193], [-12.426, 4.526, 7.249], [-4.195, 4.528, 7.25], [-8.31, 4.56, 7.284], [-2.08, 3.015, 7.204], [-6.273, 2.915, 7.309], [-10.349, 2.914, 7.308], [-4.202, 5.921, 9.264], [-12.424, 5.92, 9.262], [-2.081, 1.303, 9.203], [-8.313, 5.859, 9.389], [-6.243, 1.344, 9.463], [-10.382, 1.343, 9.461], [-2.079, 2.834, 11.234], [-8.314, 4.326, 11.33], [-4.02, 4.728, 11.427], [-0.14, 4.729, 11.426], [-6.034, 2.917, 11.602], [-10.596, 2.915, 11.601], [-2.078, 4.89, 13.336], [-8.323, 5.191, 13.612], [-4.97, 5.119, 13.786], [-11.645, 5.12, 13.785], [-2.077, 2.155, 13.821], [-5.151, 2.013, 14.163], [-11.47, 2.02, 14.16], [-8.314, 1.965, 14.343], [-6.73, 3.606, 15.414], [-9.893, 3.606, 15.425], [-3.544, 3.586, 15.498], [-0.608, 3.591, 15.504], [-6.682, 0.466, 15.518], [-9.944, 0.47, 15.524], [-3.48, 0.593, 15.521], [-0.671, 0.596, 15.527], [-8.309, 2.05, 17.131], [-5.176, 2.071, 17.197], [-11.446, 2.073, 17.21], [-5.163, 5.015, 17.331], [-11.461, 5.017, 17.341], [-8.31, 4.988, 17.336], [-2.082, 2.088, 17.435], [-2.082, 5.026, 17.402], [-9.861, 0.629, 18.718], [-6.752, 0.629, 18.712], [-9.86, 3.488, 18.744], [-6.753, 3.487, 18.74], [-3.673, 0.606, 18.819], [-0.495, 0.607, 18.823], [-0.479, 3.535, 18.832], [-3.689, 3.535, 18.829], [-8.303, 5.03, 20.017], [-5.258, 5.034, 20.053], [-2.089, 5.022, 20.075], [-11.367, 5.034, 20.054], [-8.304, 2.054, 20.035], [-5.228, 2.057, 20.072], [-2.09, 2.075, 20.102], [-11.395, 2.057, 20.071], [-9.845, 3.545, 21.493], [-6.769, 3.545, 21.504], [-3.667, 3.553, 21.511], [-0.508, 3.552, 21.501], [-9.845, 0.588, 21.497], [-6.77, 0.589, 21.506], [-3.662, 0.582, 21.506], [-0.512, 0.582, 21.498], [-8.304, 5.026, 22.966], [-5.205, 5.03, 22.964], [-2.088, 5.027, 22.936], [-11.421, 5.027, 22.936], [-8.306, 2.068, 22.971], [-5.199, 2.065, 22.968], [-2.088, 2.068, 22.926], [-11.424, 2.067, 22.94], [-9.885, 3.55, 24.215], [-6.739, 3.547, 24.246], [-3.625, 3.549, 24.23], [-0.541, 3.548, 24.201], [-9.887, 0.586, 24.22], [-6.744, 0.588, 24.248], [-3.623, 0.587, 24.226], [-0.537, 0.588, 24.202], [-8.329, 5.028, 25.661], [-5.162, 5.032, 25.689], [-2.069, 5.032, 25.701], [-11.466, 5.026, 25.655], [-8.329, 2.07, 25.653], [-5.166, 2.066, 25.7], [-2.07, 2.065, 25.682], [-11.457, 2.072, 25.661], [-9.899, 3.559, 27.069], [-6.766, 3.557, 27.092], [-3.569, 3.539, 27.152], [-0.557, 3.532, 27.141], [-9.921, 0.578, 27.086], [-6.786, 0.585, 27.082], [-3.559, 0.599, 27.17], [-0.522, 0.6, 27.149]]}, "structure_relaxed_in_r2scan": {"lattice_angstrom": [[0.0, 5.92, 0.0], [-12.462, 0.0, 0.0], [-3.451, 1.38, 43.802]], "species": ["Cu", "Cu", "Cu", "Cu", "Cu", "Cu", "Cu", "Cu", "Ti", "Ti", "Ti", "Ti", "Ti", "Ti", "Ti", "Ti", "Ga", "Ti", "Ti", "Ti", "Ti", "Ti", "Ti", "Ti", "As", "As", "As", "As", "In", "Ti", "As", "Ti", "Ti", "In", "In", "As", "Ga", "As", "Ga", "Ga", "As", "As", "In", "As", "In", "As", "In", "Ga", "As", "Ga", "As", "Ga", "As", "As", "In", "As", "In", "As", "In", "Ga", "As", "Ga", "As", "Ga", "As", "As", "In", "As", "In", "As", "In", "Ga", "As", "Ga", "As", "Ga", "As", "As", "As", "As", "In", "In", "In", "Ga", "Ga", "As", "Ga", "As", "As", "In", "As", "As", "As", "In", "In", "Ti", "Ga", "Ga", "Ga", "As", "As", "As", "As", "Ti", "Ti", "Ti", "Ti", "Ti", "Ti", "Ti", "Ti", "Ti", "Ti", "Ti", "Ti", "Ti", "Ti", "Ti", "Ti", "Cu", "Cu", "Cu", "Cu", "Cu", "Cu", "Cu", "Cu", "Cu", "Cu", "Cu", "Cu", "Cu", "Cu", "Cu", "Cu", "Ti", "Ti", "Ti", "Ti", "Ti", "Ti", "Ti", "Ti", "Cu", "Cu", "Cu", "Cu", "Cu", "Cu", "Cu", "Cu", "Cu", "Cu", "Cu", "Cu", "Cu", "Cu", "Cu", "Cu", "Ti", "Ti", "Ti", "Ti", "Ti", "Ti", "Ti", "Ti", "Cu", "Cu", "Cu", "Cu", "Cu", "Cu", "Cu", "Cu"], "cartesian_positions_angstrom": [[-4.912, 0.717, -15.551], [-1.754, 3.653, -15.533], [-7.95, 3.61, -15.49], [-7.942, 0.742, -15.472], [-1.746, 0.715, -15.514], [-4.905, 3.663, -15.501], [-11.061, 3.664, -15.385], [-11.071, 0.687, -15.376], [-3.313, 5.16, -14.129], [-3.336, 2.203, -14.065], [-0.255, 2.196, -14.024], [-6.433, 5.138, -14.0], [-9.418, 5.114, -13.982], [-6.423, 2.194, -13.915], [-0.259, 5.119, -13.954], [-9.438, 2.174, -13.879], [-4.83, 0.649, -12.449], [-11.12, 0.68, -12.446], [-11.08, 3.678, -12.29], [-4.763, 3.765, -12.249], [-1.931, 0.739, -12.248], [-1.889, 3.602, -12.162], [-7.843, 3.715, -11.97], [-7.798, 0.555, -11.967], [-9.577, 2.072, -11.037], [-0.165, 5.195, -10.987], [-6.057, 2.181, -10.799], [-3.467, 5.205, -10.526], [-0.542, 2.027, -10.096], [-3.499, 1.9, -10.071], [-8.148, 5.026, -9.648], [-5.803, 5.971, -9.554], [-10.576, 0.241, -9.484], [-10.828, 3.409, -8.758], [-4.47, 3.716, -8.248], [-2.212, 1.507, -7.532], [-12.58, 5.749, -7.505], [-6.321, 1.604, -7.444], [-8.179, 5.935, -7.245], [-4.289, 0.248, -7.097], [-10.315, 1.224, -7.163], [-8.308, 4.557, -5.193], [-10.385, 2.96, -5.193], [-4.154, 4.557, -5.193], [-6.231, 2.96, -5.193], [-12.462, 4.557, -5.193], [-2.077, 2.96, -5.193], [-8.308, 0.0, -3.116], [-10.385, 1.363, -3.116], [-4.154, 0.0, -3.116], [-6.231, 1.363, -3.116], [-12.462, 0.0, -3.116], [-2.077, 1.363, -3.116], [-8.308, 4.557, -1.038], [-10.385, 2.96, -1.038], [-4.154, 4.557, -1.038], [-6.231, 2.96, -1.038], [-12.462, 4.557, -1.038], [-2.077, 2.96, -1.038], [-8.308, 0.0, 1.038], [-10.385, 1.363, 1.038], [-4.154, 0.0, 1.038], [-6.231, 1.363, 1.038], [-12.462, 0.0, 1.038], [-2.077, 1.363, 1.038], [-8.308, 4.557, 3.116], [-10.385, 2.96, 3.116], [-4.154, 4.557, 3.116], [-6.231, 2.96, 3.116], [-12.462, 4.557, 3.116], [-2.077, 2.96, 3.116], [-8.308, 0.0, 5.193], [-10.385, 1.363, 5.193], [-4.154, 0.0, 5.193], [-6.231, 1.363, 5.193], [-12.462, 0.0, 5.193], [-2.077, 1.363, 5.193], [-12.434, 4.536, 7.244], [-4.184, 4.536, 7.244], [-8.309, 4.563, 7.284], [-2.078, 3.005, 7.227], [-6.265, 2.924, 7.311], [-10.353, 2.924, 7.312], [-4.185, 5.922, 9.28], [-12.434, 5.923, 9.28], [-2.078, 1.329, 9.238], [-8.31, 5.819, 9.433], [-6.251, 1.321, 9.411], [-10.368, 1.321, 9.411], [-2.079, 2.857, 11.292], [-8.311, 4.306, 11.404], [-4.058, 4.733, 11.423], [-0.101, 4.733, 11.423], [-6.023, 2.884, 11.53], [-10.599, 2.883, 11.531], [-2.08, 4.884, 13.393], [-8.311, 5.144, 13.736], [-4.975, 5.149, 13.775], [-11.65, 5.149, 13.776], [-2.08, 2.202, 13.88], [-5.159, 2.038, 14.0], [-11.463, 2.037, 14.002], [-8.311, 2.043, 14.402], [-6.658, 3.63, 15.495], [-9.965, 3.63, 15.495], [-3.587, 3.609, 15.546], [-0.575, 3.608, 15.547], [-6.661, 0.514, 15.545], [-9.96, 0.514, 15.545], [-3.524, 0.622, 15.556], [-0.638, 0.623, 15.556], [-8.311, 2.08, 17.214], [-5.165, 2.09, 17.335], [-11.459, 2.09, 17.334], [-5.153, 5.046, 17.364], [-11.471, 5.047, 17.364], [-8.311, 5.021, 17.326], [-2.082, 2.112, 17.413], [-2.08, 5.057, 17.38], [-9.855, 0.617, 18.767], [-6.767, 0.619, 18.768], [-9.864, 3.544, 18.777], [-6.759, 3.542, 18.779], [-3.63, 0.613, 18.847], [-0.532, 0.616, 18.846], [-0.521, 3.566, 18.852], [-3.641, 3.568, 18.854], [-8.309, 5.042, 20.051], [-5.225, 5.049, 20.074], [-2.081, 5.045, 20.115], [-11.402, 5.049, 20.073], [-8.311, 2.081, 20.029], [-5.209, 2.079, 20.087], [-2.084, 2.089, 20.129], [-11.412, 2.08, 20.085], [-9.856, 3.563, 21.484], [-6.766, 3.56, 21.491], [-3.652, 3.567, 21.514], [-0.512, 3.565, 21.511], [-9.857, 0.603, 21.487], [-6.766, 0.605, 21.491], [-3.651, 0.599, 21.514], [-0.511, 0.602, 21.51], [-8.31, 5.046, 22.954], [-5.203, 5.04, 22.956], [-2.077, 5.047, 22.954], [-11.427, 5.037, 22.946], [-8.315, 2.078, 22.953], [-5.199, 2.085, 22.956], [-2.083, 2.078, 22.947], [-11.421, 2.088, 22.947], [-9.877, 3.567, 24.183], [-6.752, 3.561, 24.195], [-3.618, 3.563, 24.195], [-0.538, 3.556, 24.188], [-9.891, 0.596, 24.186], [-6.746, 0.602, 24.194], [-3.628, 0.601, 24.194], [-0.522, 0.608, 24.187], [-8.325, 5.043, 25.623], [-5.17, 5.04, 25.632], [-2.066, 5.048, 25.668], [-11.458, 5.035, 25.634], [-8.328, 2.077, 25.613], [-5.173, 2.084, 25.639], [-2.07, 2.074, 25.664], [-11.444, 2.092, 25.646], [-9.871, 3.567, 27.027], [-6.773, 3.562, 27.024], [-3.584, 3.56, 27.084], [-0.554, 3.551, 27.124], [-9.909, 0.598, 27.039], [-6.765, 0.604, 27.016], [-3.604, 0.601, 27.109], [-0.506, 0.606, 27.11]]}}], "notes_on_the_results": {"notes": ["at electron barriers under 0.17 eV the Fermi level is inside r²SCAN's own conduction band, whose electrons may hold the barrier up", "in its cell the two crystals have mixed, so the interface isn't abrupt: the barrier there is that of the mixed layer found, and not of the contact's own crystal and face, and the interface energy includes the heat of that reaction, as far as this thin cell and short search let it go", "the search could add or remove atoms at the chemical potentials given, as if from a reservoir, and the interface energy includes what that gained; had the two crystals been their only source, with pure elements left over or the alloy's proportions shifted, the same cells would give 0.49 J/m², or less if those elements reacted in turn", "the calculated gap is 0.2 to 0.4 eV narrower than the measured one"]}, "run_times": ["structure search with the learned potential PET-MAD (175 atoms): 911 s on 16 vCPUs (AMD EPYC).", "r²SCAN relaxation of a contact's cell in our DFT code (175 atoms): 287 s on 32 vCPUs (AMD EPYC).", "r²SCAN single point of a contact's cell in our DFT code (175 atoms): 86 s on 32 vCPUs (AMD EPYC).", "r²SCAN single point of the bulk semiconductor in our DFT code (4 atoms): 7 s on 16 vCPUs (Intel Xeon).", "r²SCAN single points of the bulk references in our DFT code, 6 runs (1 to 10 atoms): 4 to 9 s each on 8 vCPUs (AMD EPYC, Intel Xeon).", "r²SCAN single points of the bulk references in our DFT code (2 atoms): 6 s on 16 vCPUs (AMD EPYC)."]}